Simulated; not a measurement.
{"material": "amorphous SiO₂/largely crystalline HfO₂ with an oxide layer of 75% In and 25% Sr", "family": "dipole layers between amorphous silica and largely crystalline hafnia", "design": {"dopant": "In", "codopant": "Sr", "share": 25}, "added_cations_1e14_per_cm2": {"In": 5.44, "Sr": 1.81}, "method": "Learned potentials made this structure. NEP89 quenched the two films, and PET-MAD relaxed them, and then, with every mass set to 25 u, melted the middle of the stack at 5000 K, held it at 3200 K for 4.5 ps, cooled it to 1400 K in 9 ps and then to 100 K, and relaxed it. r²SCAN at 500 eV (PAW, Γ point, dipole correction) then relaxed it for up to 12 steps, towards 0.12 eV/Å. Atoms tagged 0 stayed where the potentials put them, and those tagged 2 moved as one body. The undoped stacks' and crystalline oxides' values were calculated beforehand in the DFT code, with the same PAW files. A threshold shift is the vacuum step of a blank, which is the same stack with a layer of HfO₂, less this stack's.", "check_against_measurements": "This method missed its check: for six elements, differences between mean shifts were 0.32 V off, where 0.25 was allowed and predicting no change gives 0.44. That supports a large change's direction, and not its size. The other quantities are unchecked. No measured shift was compared for In. Measured with Sr alone, in other stacks: the most negative of five caps of unknown dose (Kirsch et al., Applied Physics Letters, 2008), whose shifts were 0.25 to 0.6 V in size (Sivasubramani et al., VLSI Symposium 2007).", "limits": "There is no silicon channel, gate metal or fixed charge, and the layer was put at the interface by hand. The potentials have no explicit long-range electrostatics. PET-MAD's energies favour large dipoles more than r²SCAN's do, so it probably exaggerates differences between layers. The slab's free faces can set its gap. The melt's height is fixed by an assumed volume for each oxide, which the added thickness mostly repeats.", "note": "This is one small glass. Its step scatters from glass to glass by 0.6 to 1.2 V, depending on the layer, so only the mean of many is a prediction. A state's shares are as the DFT code divides it among the atoms, and another division would give other shares.", "zero_of_the_shifts": "The blank only adds HfO₂ to HfO₂, which should shift nothing, yet its vacuum step lies 0.26 ± 0.05 V from that of the stack with no layer, for an unknown cause. So the zero of these shifts is unsure by about that much, and those from the blank were mostly more negative than the measured ones.", "threshold_shift_of_all_cells_V": {"mean": -0.549, "standard_error": 0.076, "cells": 127, "mean_from_the_stack_with_no_layer": -0.278}, "r2SCAN": {"vacuum_step_hafnia_less_silica_eV": -0.122, "slab_gap_eV": 3.267, "highest_filled_state_shares": {"O": 0.95, "Si": 0.0, "Hf": 0.04, "In": 0.0, "Sr": 0.0}, "lowest_empty_state_shares": {"O": 0.57, "Si": 0.08, "Hf": 0.04, "In": 0.28, "Sr": 0.02}, "threshold_shift_V": -1.7, "largest_force_left_eV_per_angstrom": 0.092, "dopants": {"In": {"effective_coordination_number": 4.95, "oxygen_bond_angstrom": 2.149, "share_of_its_oxygens_on_Si": 0.46, "share_of_its_oxygens_on_Hf": 0.58}, "Sr": {"effective_coordination_number": 5.65, "oxygen_bond_angstrom": 2.549, "share_of_its_oxygens_on_Si": 0.92, "share_of_its_oxygens_on_Hf": 0.15}}, "Si_O_Si_bridges": 40, "oxygens_on_one_Si": 16, "O_O_bonds": 0}, "structure_from_the_learned_potentials": {"cell_angstrom": [10.5, 10.5, 29.0], "elements": "O O Si O O O O O O Si Si Si Si O O Si O Si O O O Si Si O O Si O O Si O O O O Si O Si Si O O Si O O O O O O O O Si O O O Si O O O O Si Si Si Si O Si Si O O O O O Si O O Hf O O Hf O Hf Hf O O O Hf Hf O O Hf O Hf O Hf O O O Hf O Hf O O O O O Hf O O O O O O O O O O O O O O O O Hf O O Hf Hf O O O Hf O O Hf Hf O O O Hf O O Hf Hf O Hf Hf Hf In Sr O In O O O O In O In In O O In O Sr O O", "tags": "1100100101001000111011101110101010011110011010010110010101100001001110102121212121212111222222121111122122221112111121111112112222112222122121221111111111111111111", "positions_angstrom": [[8.601, 7.423, 14.679], [4.462, 8.014, 9.945], [0.344, 5.976, 6.171], [9.718, 9.804, 5.359], [4.161, 2.849, 10.42], [4.152, 6.838, 7.857], [7.251, 0.693, 5.243], [8.087, 5.184, 9.219], [0.529, 8.757, 7.478], [8.24, 9.449, 10.451], [0.458, 9.596, 8.85], [3.5, 6.407, 6.43], [2.467, 2.226, 14.294], [6.832, 5.11, 6.721], [0.654, 3.058, 7.902], [5.507, 4.121, 6.589], [7.1, 10.414, 9.699], [8.565, 8.672, 15.759], [9.477, 2.668, 9.881], [6.113, 8.684, 7.863], [1.552, 2.436, 10.366], [5.287, 3.727, 9.69], [9.824, 7.43, 13.564], [4.323, 5.068, 5.974], [9.935, 8.458, 16.602], [2.078, 9.792, 11.323], [2.671, 8.47, 15.158], [5.189, 3.599, 8.097], [0.43, 2.146, 9.222], [5.562, 2.706, 5.717], [10.135, 5.394, 16.483], [8.28, 10.356, 7.447], [10.237, 9.016, 13.49], [6.818, 10.139, 8.13], [4.544, 0.043, 5.327], [2.952, 2.107, 11.178], [3.28, 9.937, 14.914], [3.255, 2.529, 15.717], [9.571, 9.236, 9.589], [5.759, 1.071, 5.88], [3.595, 9.379, 7.478], [3.086, 6.183, 11.725], [6.743, 3.03, 9.955], [9.48, 6.137, 7.1], [5.172, 5.294, 10.177], [8.721, 3.647, 7.451], [3.735, 7.748, 5.468], [1.675, 9.17, 9.854], [0.486, 8.895, 5.844], [8.57, 10.217, 11.83], [7.352, 8.158, 10.645], [1.92, 6.02, 6.648], [4.563, 8.34, 8.282], [1.252, 3.272, 14.456], [1.916, 9.595, 5.399], [2.982, 2.555, 12.736], [0.292, 7.362, 5.274], [4.44, 6.576, 10.976], [8.203, 3.714, 10.093], [8.717, 0.44, 5.975], [3.476, 9.358, 5.849], [0.119, 4.393, 5.692], [10.071, 3.192, 6.686], [9.931, 10.439, 12.744], [9.642, 1.796, 5.974], [0.574, 0.648, 8.474], [2.816, 8.837, 12.367], [8.205, 4.353, 11.558], [8.236, 3.655, 14.669], [8.234, 5.179, 7.588], [7.353, 8.597, 16.858], [5.866, 0.78, 7.477], [6.646, 5.957, 22.23], [4.986, 8.366, 17.248], [4.898, 7.071, 21.939], [8.228, 4.762, 16.27], [6.645, 4.584, 23.702], [4.975, 4.536, 19.616], [1.399, 3.294, 23.33], [6.736, 8.542, 19.446], [3.148, 4.585, 23.701], [6.605, 5.809, 20.016], [8.398, 8.544, 23.326], [3.292, 1.658, 17.568], [1.4, 9.799, 21.743], [6.648, 1.409, 16.367], [6.41, 7.006, 17.971], [4.707, 5.935, 18.214], [3.146, 5.957, 22.227], [3.147, 9.834, 23.702], [10.148, 0.711, 22.226], [10.147, 4.587, 23.703], [3.148, 2.144, 23.757], [6.648, 7.394, 23.755], [10.289, 1.787, 18.295], [1.399, 4.548, 21.746], [10.196, 7.008, 17.985], [10.174, 5.824, 20.044], [2.344, 0.582, 14.208], [5.549, 6.948, 12.118], [0.726, 0.1, 11.751], [8.396, 4.549, 21.747], [8.398, 3.293, 23.33], [10.207, 0.508, 20.131], [10.148, 2.145, 23.754], [3.147, 7.393, 23.752], [4.898, 1.822, 21.939], [10.148, 7.396, 23.754], [6.696, 5.929, 16.3], [4.671, 2.905, 18.424], [1.473, 0.636, 18.071], [8.396, 9.798, 21.742], [10.075, 3.36, 19.53], [1.802, 3.28, 18.041], [7.874, 3.537, 17.823], [10.003, 2.269, 16.475], [8.397, 7.073, 21.938], [6.707, 3.292, 19.972], [5.174, 0.43, 18.108], [6.638, 1.865, 18.492], [3.128, 5.221, 20.178], [2.853, 8.491, 18.966], [8.321, 4.551, 19.619], [6.647, 0.708, 22.229], [1.516, 6.122, 18.116], [3.132, 0.447, 20.11], [10.147, 9.837, 23.696], [1.399, 8.544, 23.326], [4.897, 9.795, 21.745], [1.399, 1.825, 21.939], [8.366, 9.764, 19.653], [1.307, 4.648, 19.565], [4.898, 4.546, 21.744], [6.648, 2.144, 23.755], [6.648, 9.835, 23.701], [4.898, 8.541, 23.328], [8.389, 6.174, 18.24], [8.397, 1.824, 21.938], [3.147, 0.708, 22.23], [5.846, 10.039, 16.252], [1.397, 7.074, 21.937], [1.468, 9.797, 19.622], [10.146, 5.959, 22.23], [4.898, 3.292, 23.328], [2.552, 6.975, 13.646], [5.345, 9.457, 11.972], [8.48, 0.732, 18.25], [3.238, 7.206, 17.147], [0.57, 6.468, 13.917], [2.876, 5.872, 15.538], [3.634, 0.023, 16.387], [9.257, 6.749, 12.238], [7.44, 6.309, 11.499], [3.223, 0.492, 11.057], [8.498, 1.614, 15.228], [4.754, 9.478, 19.57], [7.987, 10.026, 15.046], [6.79, 0.585, 20.145], [1.513, 4.449, 16.174], [4.872, 9.856, 14.394], [10.025, 4.096, 13.084], [9.722, 1.3, 13.538], [10.151, 8.592, 19.295]]}, "structure_after_r2SCAN": {"cell_angstrom": [10.5, 10.5, 29.0], "elements": "O O Si O O O O O O Si Si Si Si O O Si O Si O O O Si Si O O Si O O Si O O O O Si O Si Si O O Si O O O O O O O O Si O O O Si O O O O Si Si Si Si O Si Si O O O O O Si O O Hf O O Hf O Hf Hf O O O Hf Hf O O Hf O Hf O Hf O O O Hf O Hf O O O O O Hf O O O O O O O O O O O O O O O O Hf O O Hf Hf O O O Hf O O Hf Hf O O O Hf O O Hf Hf O Hf Hf Hf In Sr O In O O O O In O In In O O In O Sr O O", "tags": "1100100101001000111011101110101010011110011010010110010101100001001110102121212121212111222222121111122122221112111121111112112222112222122121221111111111111111111", "positions_angstrom": [[8.814, 7.574, 14.544], [4.511, 8.032, 9.93], [0.344, 5.976, 6.171], [9.718, 9.804, 5.359], [4.21, 2.875, 10.343], [4.152, 6.838, 7.857], [7.251, 0.693, 5.243], [8.116, 5.213, 9.21], [0.529, 8.757, 7.478], [8.278, 9.498, 10.468], [0.458, 9.596, 8.85], [3.5, 6.407, 6.43], [2.631, 2.335, 14.208], [6.832, 5.11, 6.721], [0.654, 3.058, 7.902], [5.507, 4.121, 6.589], [7.106, 10.416, 9.696], [8.838, 8.912, 15.546], [9.528, 2.736, 9.911], [6.113, 8.684, 7.863], [1.606, 2.479, 10.334], [5.345, 3.764, 9.677], [10.027, 7.54, 13.419], [4.323, 5.068, 5.974], [10.214, 8.695, 16.364], [2.156, 9.814, 11.218], [2.909, 8.631, 15.12], [5.189, 3.599, 8.097], [0.451, 2.155, 9.229], [5.562, 2.706, 5.717], [10.489, 5.618, 16.379], [8.28, 10.356, 7.447], [10.422, 9.126, 13.324], [6.818, 10.139, 8.13], [4.544, 0.043, 5.327], [3.03, 2.105, 11.091], [3.483, 10.113, 14.874], [3.397, 2.701, 15.618], [9.57, 9.214, 9.568], [5.759, 1.071, 5.88], [3.595, 9.379, 7.478], [3.132, 6.218, 11.661], [6.794, 3.06, 9.948], [9.48, 6.137, 7.1], [5.242, 5.327, 10.151], [8.721, 3.647, 7.451], [3.735, 7.748, 5.468], [1.704, 9.128, 9.796], [0.486, 8.895, 5.844], [8.675, 10.359, 11.766], [7.392, 8.227, 10.781], [1.92, 6.02, 6.648], [4.563, 8.34, 8.282], [1.482, 3.464, 14.221], [1.916, 9.595, 5.399], [3.175, 2.522, 12.638], [0.292, 7.362, 5.274], [4.503, 6.596, 10.95], [8.234, 3.774, 10.114], [8.717, 0.44, 5.975], [3.476, 9.358, 5.849], [0.119, 4.393, 5.692], [10.071, 3.192, 6.686], [10.065, 10.57, 12.634], [9.642, 1.796, 5.974], [0.574, 0.648, 8.474], [2.91, 8.904, 12.287], [8.237, 4.419, 11.573], [8.597, 3.951, 14.456], [8.234, 5.179, 7.588], [7.629, 8.884, 16.643], [5.866, 0.78, 7.477], [6.993, 6.307, 21.969], [5.274, 8.636, 17.108], [5.244, 7.42, 21.678], [8.551, 5.107, 16.017], [6.991, 4.934, 23.442], [5.304, 4.813, 19.379], [1.745, 3.643, 23.07], [7.094, 8.856, 19.225], [3.494, 4.934, 23.44], [6.926, 6.125, 19.754], [8.744, 8.893, 23.065], [3.594, 1.825, 17.552], [1.746, 10.148, 21.483], [6.941, 1.677, 16.104], [6.732, 7.274, 17.765], [5.033, 6.18, 17.964], [3.492, 6.307, 21.967], [3.493, 10.184, 23.441], [10.494, 1.06, 21.965], [10.494, 4.936, 23.442], [3.494, 2.493, 23.496], [6.994, 7.743, 23.494], [10.63, 2.098, 18.08], [1.745, 4.898, 21.486], [10.535, 7.283, 17.776], [10.508, 6.157, 19.786], [2.462, 0.691, 14.197], [5.57, 6.98, 12.132], [0.828, 0.181, 11.588], [8.742, 4.898, 21.487], [8.744, 3.643, 23.069], [10.533, 0.843, 19.882], [10.494, 2.495, 23.494], [3.493, 7.743, 23.492], [5.244, 2.172, 21.679], [10.494, 7.746, 23.493], [6.972, 6.22, 16.085], [5.006, 3.169, 18.216], [1.724, 0.842, 17.801], [8.742, 10.148, 21.481], [10.378, 3.686, 19.306], [2.112, 3.493, 17.928], [8.2, 3.854, 17.547], [10.372, 2.556, 16.246], [8.743, 7.422, 21.678], [7.066, 3.608, 19.725], [5.56, 0.69, 17.908], [6.977, 2.186, 18.24], [3.471, 5.522, 19.93], [3.186, 8.762, 18.849], [8.658, 4.861, 19.361], [6.993, 1.057, 21.969], [1.871, 6.43, 17.922], [3.452, 0.863, 19.74], [10.493, 10.186, 23.435], [1.745, 8.893, 23.066], [5.243, 10.145, 21.484], [1.745, 2.175, 21.678], [8.698, 10.095, 19.402], [1.643, 4.953, 19.345], [5.245, 4.896, 21.484], [6.994, 2.493, 23.495], [6.994, 10.184, 23.44], [5.244, 8.891, 23.068], [8.712, 6.495, 17.99], [8.743, 2.174, 21.678], [3.493, 1.057, 21.97], [6.126, 10.299, 16.062], [1.743, 7.423, 21.677], [1.765, 10.068, 19.381], [10.493, 6.308, 21.97], [5.245, 3.642, 23.067], [2.762, 7.094, 13.588], [5.402, 9.541, 11.89], [8.816, 1.035, 17.972], [3.556, 7.407, 16.97], [0.773, 6.595, 13.778], [3.168, 6.004, 15.374], [3.933, 0.244, 16.296], [9.43, 6.813, 12.12], [7.509, 6.379, 11.659], [3.296, 0.499, 10.885], [8.806, 1.899, 15.068], [5.087, 9.718, 19.332], [8.306, 10.258, 14.8], [7.168, 0.932, 19.894], [1.79, 4.565, 15.978], [5.041, 10.044, 14.257], [10.339, 4.263, 12.768], [9.963, 1.476, 13.364], [10.5, 8.917, 19.043]]}, "run_times": ["melt and quench of 2 cells with the learned potential PET-MAD, 64 runs (163 atoms): 2,027 to 4,912 s each on 4 vCPUs (AMD EPYC, Intel Xeon).", "r²SCAN relaxation, 127 runs (163 atoms): 136 to 1,043 s each on 16 vCPUs (AMD EPYC, Intel Xeon).", "HSE06 single point, 4 runs (163 atoms): 420 to 833 s each on 16 vCPUs (AMD EPYC, Intel Xeon)."]}